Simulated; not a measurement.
{"formula": "Zr11Ni4Au9", "space_group": "Cmmm", "property": "electric field gradients and quadrupole couplings", "method": {"name": "r²SCAN", "program": "our DFT code", "known_error": "These runs use our DFT code's usual PAW data, as the ground state did."}, "notes": ["The gradients are for atoms at rest. Vzz is the tensor's principal value of largest size. A coupling is the size of eQVzz/h, for the isotope's tabulated quadrupole moment Q (Stone, IAEA, INDC(NDS)-0833, 2021). A site's number counts its element's sites in the structure's order.", "Spin–orbit coupling is left out, which can move the gradients at and beside Au. In our tests it moved some heavy elements' by next to nothing, and Bi's in Bi₂Se₃ by over half.", "The remaining notes are on the crystal's structure and ground state.", "r²SCAN can give a metal moments that are too large, or that the real one lacks, and can choose the wrong order."], "caution": "Some of these results are doubtful; see the notes after them.", "structure": {"cell": {"a": 13.203, "b": 20.198, "c": 3.302}, "sites": [["Zr", "2a", 0, 0, 0], ["Zr", "4g", 0.3039, 0, 0], ["Zr", "4i", 0, 0.1651, 0], ["Zr", "4i", 0, 0.3704, 0], ["Zr", "8p", 0.2384, 0.169, 0], ["Ni", "8q", 0.1494, 0.4015, 0.5], ["Au", "2c", 0.5, 0, 0.5], ["Au", "8q", 0.1092, 0.268, 0.5], ["Au", "8q", 0.1467, 0.0709, 0.5]], "relaxed_in": "r²SCAN", "starting_structure": "a calculated one from the Alexandria database"}, "values": {"sites": {"Zr1": {"Vzz_1e21_V_per_m2": -2.02, "asymmetry": 0.58, "isotope": "91Zr", "quadrupole_coupling_size_MHz": 8.6, "highest_NQR_line_MHz": 2.44}, "Zr2": {"Vzz_1e21_V_per_m2": -4.24, "asymmetry": 0.47, "isotope": "91Zr", "quadrupole_coupling_size_MHz": 18.0, "highest_NQR_line_MHz": 5.2}, "Zr3": {"Vzz_1e21_V_per_m2": 0.88, "asymmetry": 0.47, "isotope": "91Zr", "quadrupole_coupling_size_MHz": 3.74, "highest_NQR_line_MHz": 1.08}, "Zr4": {"Vzz_1e21_V_per_m2": -4.8, "asymmetry": 0.58, "isotope": "91Zr", "quadrupole_coupling_size_MHz": 20.4, "highest_NQR_line_MHz": 5.79}, "Zr5": {"Vzz_1e21_V_per_m2": 1.37, "asymmetry": 0.43, "isotope": "91Zr", "quadrupole_coupling_size_MHz": 5.85, "highest_NQR_line_MHz": 1.7}, "Ni": {"Vzz_1e21_V_per_m2": 4.9, "asymmetry": 0.39, "isotope": "61Ni", "quadrupole_coupling_size_MHz": 19.2, "highest_NQR_line_MHz": 9.84}, "Au1": {"Vzz_1e21_V_per_m2": 19.9, "asymmetry": 0.04, "Vzz_axis": "along c", "isotope": "197Au", "quadrupole_coupling_size_MHz": 263, "highest_NQR_line_MHz": 132}, "Au2": {"Vzz_1e21_V_per_m2": 19.7, "asymmetry": 0.96, "Vzz_axis": "along c", "isotope": "197Au", "quadrupole_coupling_size_MHz": 261, "highest_NQR_line_MHz": 149}, "Au3": {"Vzz_1e21_V_per_m2": 21.5, "asymmetry": 0.22, "Vzz_axis": "along c", "isotope": "197Au", "quadrupole_coupling_size_MHz": 285, "highest_NQR_line_MHz": 143}}}, "ground_state": {"method": "r²SCAN", "program": "our DFT code", "energy_above_hull_meV_per_atom": 9, "magnetic_order": "antiferromagnetic", "kind_of_order_is_decided_in_this_method": false}, "notes_on_the_results": {"notes": ["By Löwdin's projections in our DFT code, Au1's d orbitals hold 9.54 electrons, and dxy + dx²−y² − (dxz + dyz)/2 − dz² is −0.06, with z along the axis of Vzz; Au2's d orbitals hold 9.54 electrons, and dxy + dx²−y² − (dxz + dyz)/2 − dz² is −0.02, with z along the axis of Vzz; Au3's d orbitals hold 9.52 electrons, and dxy + dx²−y² − (dxz + dyz)/2 − dz² is −0.02, with z along the axis of Vzz. These counts move charge from anions to cations, so they compare only between sites with like neighbours, and to about 0.03 electron. A positive imbalance makes Vzz more positive, but uneven p orbitals, which aren't counted, often outweigh it.", "The gradient at Au1, Au2 and Au3 is less sure than the known error says. Those of linear gold(I) were 11 to 38% too small, and those of square-planar gold(III) up to 1.9 mm/s off, most of all where the measured one is near zero.", "The gradient at Ni is less sure than the known error says. In our repeats of gradients over 0.3 × 10²¹ V/m² that passed our other checks, our DFT code's and VASP's sizes differed by over a quarter at 17 of 48 sites of Ni, against 4% of the sites of most other elements.", "At Zr1, Zr2, Zr3, Zr4, Zr5 and Ni, a coarser mesh of k-points may change the gradient by up to a quarter, or by 0.04 × 10²¹ V/m² where it is small.", "The gradients are those of the magnetic state, whose order, uneven filling of the orbitals or slight distortion can give a site a gradient or an asymmetry that the structure's symmetry forbids. Where it makes a site's atoms differ, the largest is given. Vzz runs from +1.23 to +1.37 at Zr5. An NQR line leaves out the hyperfine field of that order, which would split it.", "Where the asymmetry is near 1, Vzz's sign and axis say little.", "The remaining notes are on the crystal's structure and ground state.", "The magnetic order is undecided, since the lowest states are too close to rank with confidence."]}, "run_times": {"this_property": ["Our DFT code, r²SCAN single point with electric field gradients (48 atoms, 132 k-points, spin-polarised): 6.9 min on 16 vCPUs (Intel Xeon).", "Our DFT code, r²SCAN single point with electric field gradients on a coarser k-mesh as a check (48 atoms, 66 k-points, spin-polarised): 8.5 min on 16 vCPUs (Intel Xeon).", "Our DFT code, r²SCAN single point (48 atoms, 104 k-points, spin-polarised): 15 min on 16 vCPUs (Intel Xeon).", "Together these used 8.1 vCPU-hours."]}}